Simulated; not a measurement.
{"formula": "AgSbOSe", "space_group": "P4/nmm", "property": "effective masses", "method": {"name": "r²SCAN without spin–orbit coupling or phonons, as the bare bands' conductivity masses, averaged over each edge's carriers at 300 K", "program": "The DFT code and BoltzTraP2 26.3.1"}, "notes": ["A carrier's mass is the harmonic mean over directions.", "The distance to the next band is the least at one k-point, among the states within 0.1 eV of the edge.", "Spin–orbit coupling on its heavy atoms can change the masses markedly.", "Coordinates of k are in the reciprocal axes of the conventional cell.", "The remaining notes are on the crystal's structure and ground state.", "r²SCAN puts Cu's and Ag's filled d levels too high, so such a compound's gap is typically 0.6 to 1.1 eV too narrow, and can close."], "caution": "Some of these results are doubtful; see the notes after them.", "values": {"electron_mass_mₑ": 0.2, "electron_masses_by_direction_mₑ": {"in the ab plane": 0.18, "along c": 0.28}, "electron_density_of_states_mass_mₑ": 0.2, "effective_density_of_conduction_states_at_300_K_per_cm3": 2.2e+18, "conduction_bottom_at": "Z", "distance_to_the_next_conduction_band_eV": 0.21, "hole_mass_mₑ": 0.34, "hole_masses_by_direction_mₑ": {"in the ab plane": 0.27, "along c": 0.78}, "hole_density_of_states_mass_mₑ": 1.4, "effective_density_of_valence_states_at_300_K_per_cm3": 4.3e+19, "valence_top_at": "near k = (0.19, 0.19, 0)", "distance_to_the_next_valence_band_eV": 0.82}, "structure": {"origin_choice": 2, "cell": {"a": 3.901, "c": 9.513}, "sites": [["Ag", "2a", 0.75, 0.25, 0], ["Sb", "2c", 0.25, 0.25, 0.3752], ["O", "2b", 0.75, 0.25, 0.5], ["Se", "2c", 0.25, 0.25, 0.7923]], "relaxed_in": "r²SCAN", "starting_structure": "a calculated one from the Open Quantum Materials Database"}, "ground_state": {"method": "r²SCAN", "program": "dft", "energy_above_hull_meV_per_atom": 121, "magnetic_order": "none"}, "notes_on_the_results": {"notes": ["The gap of these bands, 0.34 eV, is well under HSE06's with spin–orbit coupling, 0.64, so a light band's mass is probably too light."], "on_the_method": {"known_error": "These bands' gap is far from HSE06's, which our tests don't cover, and a light band's mass can then be off by a factor of two or more."}}, "run_times": {"this_property": ["r²SCAN single point with band energies, 2 runs (8 atoms, 144 k-points): 6 s (bands at 1 k-point) and 11 s (bands at 50 k-points) on 4 vCPUs (Intel Xeon).", "r²SCAN single point with band energies, 5 runs (8 atoms, 144 k-points): from 7 s (bands at 201 k-points) to 30 s (bands at 320 k-points) on 16 vCPUs (Intel Xeon), summing to 82 s.", "BoltzTraP2, band interpolation and Boltzmann transport (8 atoms, 4 bands, 717 irreducible k-points): 25 s on 4 vCPUs (Intel Xeon).", "Together these used 25 vCPU-minutes."]}}